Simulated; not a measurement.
{"formula": "Zr2Cu2GeSiP2", "space_group": "P-4m2", "property": "Bader charges", "method": {"name": "r²SCAN, with Bader's analysis of the density", "program": "our DFT code", "known_error": "In our tests on over 100 crystals, our DFT code's and VASP's mean charges of an element differed by 0.01 e in the median, and by about 0.3 e at most, in perchlorates, where our DFT code's match a calculation with all the electrons."}, "notes": ["A Bader charge is not an oxidation state: in a salt it's usually smaller, and in an alloy it also counts how the atoms share the space.", "Our own script averages the atoms' charges, and gives any maximum of the density on a bond between two like atoms of a non-metal or metalloid to those atoms.", "Electrons between the atoms, as in an electride, count as an atom's unless the density has a maximum there."], "structure": {"cell": {"a": 3.605, "c": 9.507}, "sites": [["Zr", "2g", 0, 0.5, 0.2692], ["Cu", "1a", 0, 0, 0], ["Cu", "1b", 0.5, 0.5, 0], ["Ge", "1c", 0.5, 0.5, 0.5], ["Si", "1d", 0, 0, 0.5], ["P", "2g", 0, 0.5, 0.832]], "relaxed_in": "r²SCAN", "starting_structure": "a calculated one from the Open Quantum Materials Database"}, "values": {"mean_charges_e": {"Zr": 1.64, "Cu": 0.17, "Ge": -0.71, "Si": -0.48, "P": -1.21}, "mean_basin_volumes_Å3": {"Zr": 13.5, "Cu": 11.3, "Ge": 18.8, "Si": 17.6, "P": 18.8}}, "ground_state": {"method": "r²SCAN", "program": "our DFT code", "energy_above_hull_meV_per_atom": 35, "magnetic_order": "none"}, "run_times": {"this_property": ["Our DFT code, r²SCAN single point with Bader charges (8 atoms, 726 k-points): 40 s on 4 vCPUs (AMD EPYC)."]}}